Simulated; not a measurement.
{"formula": "Nd3Ga3Ge2O10S3", "space_group": "P-62c", "property": "the gap and the moments in a hybrid functional", "method": {"name": "a hybrid functional, starting from the crystal as relaxed in r²SCAN", "program": "dft", "settings": {"hybrid": "PBE0"}, "run_in": "PBE0", "as_run": ["The DFT code calculated the crystal as relaxed in r²SCAN, with no atom moved, in PBE0, which has 25% exact exchange at every range, with the rest of exchange and correlation from PBE."], "in_general": "Bands and any moments are made self-consistent in the hybrid from the ground state's magnetic order, with atoms held and without spin–orbit coupling. The less a crystal screens, the more exact exchange it needs. In our tests against 125 nonmagnetic solids' measured gaps, HSE06 was mostly nearer where PBE0 gave under 5 eV, which averaged 0.5 too wide. PBE0 was nearer above. Beyond 6.5 eV both fell short. The DFT code gives the levels and the moments, and our own scripts find the band edges among them.", "caveats": ["The 4f electrons of Nd are held in the core, so these bands lack their levels, some of which may really lie inside a gap.", "The starting structure is from Yan et al., Dalton Transactions, 2025, doi:10.1039/d5dt01100k, with one misprinted coordinate corrected.", "Our PAW files hold the 4f electrons of Nd in the core, as those of a trivalent ion, so its 4f moments and levels are left out unless a method treats that shell by name."]}, "notes": ["The DFT code calculated the crystal as relaxed in r²SCAN, with no atom moved, in PBE0, which has 25% exact exchange at every range, with the rest of exchange and correlation from PBE.", "The 4f electrons of Nd are held in the core, so these bands lack their levels, some of which may really lie inside a gap."], "values": {"band_gap_by_PBE0_in_eV": 5.31}, "structure": {"cell": {"a": 10.06, "c": 7.357}, "sites": [["Nd", "6h", 0.0305, 0.3857, 0.25], ["Ga", "6g", 0.8096, 0, 0], ["Ge", "4f", "1/3", "2/3", 0.0065], ["O", "2c", "1/3", "2/3", 0.25], ["O", "6g", 0.1778, 0, 0], ["O", "12i", 0.159, 0.5034, 0.5371], ["S", "6h", 0.0203, 0.6917, 0.25]], "relaxed_in": "r²SCAN", "starting_structure": "a measured one, from a paper's table"}, "notes_on_the_results": {"notes": ["Band gap (PBE0): 5.31 eV. Whether it is direct is left open, since the calculated cell is nearly 2 copies of a smaller one, whose bands it folds together. r²SCAN's own gap is 3.77 eV."]}, "run_times": {"this_calculation": ["PBE0 single point with band energies (42 atoms, 12 k-points, bands at 4 k-points): 7.2 min on 16 vCPUs (Intel Xeon)."]}}